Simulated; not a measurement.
{"material": "β-Al₀.₇₅In₀.₂₅GaO₃/β-Al₀.₅Ga₁.₅O₃ on β-Al₀.₇₅In₀.₂₅GaO₃(010)", "family": "junctions of β-Ga₂O₃'s alloys", "design": {"substrate": "beta-Al0.75In0.25GaO3", "face": "010", "first": "beta-Al0.75In0.25GaO3", "second": "beta-Al0.5Ga1.5O3"}, "junction": "β-Al₀.₇₅In₀.₂₅GaO₃/β-Al₀.₅Ga₁.₅O₃ on β-Al₀.₇₅In₀.₂₅GaO₃(010)", "structure": "β-gallia", "substrate": "β-Al₀.₇₅In₀.₂₅GaO₃", "face": "(010)", "method": {"program": "dft", "version": "0.2.0 for most permittivities and relaxations of superlattices", "settings": "PAW at 520 eV. Each layer is relaxed in r²SCAN as a strained bulk crystal. Its band edges are those of a dielectric-dependent hybrid, which is PBE0 with its share of exact exchange set once to the inverse of the layer's electronic permittivity in r²SCAN. r²SCAN adds the shifts from a finer k-mesh and from spin–orbit coupling. The potentials at the atoms of an r²SCAN superlattice line up the two layers, whose middles are held while the interfaces relax, and the barriers are the mean of its two interfaces'."}, "check_against_measurements": {"summary": "The barrier for electrons was compared with 10 measured junctions of β-(Al,Ga)₂O₃ on β-Ga₂O₃ (Bhuiyan et al., 2020, 2021 and 2023; Wakabayashi et al., 2018), each a valence offset from photoemission plus measured gaps, with up to 52% Al, which was rounded to eighths. Its mean error was 0.07 eV in a value and 0.12 eV in a change between two junctions, but nine of the ten come from one laboratory and are uncertain by 0.15 to 0.2 eV, and four are on (100), which isn't offered here since its calculated value depends by up to 0.2 eV on where the alloy's cell is cut. The barrier for holes, on which the type of alignment rests, failed its check, and the face's effect, alloys with In or more Al, other substrates and the gaps are unchecked.", "properties": {"barrier for electrons": {"bar": "met", "least_change_taken_as_resolved": "0.2 eV"}}, "failed": {"barrier for holes": "an error in a change of 0.133 eV, against a bar of 0.06 and 0.125 for predicting no change"}}, "warnings": "An alloy is one small ordered cell, the interfaces are undoped, and the atoms don't vibrate. Whether a layer could be grown, or would relax its strain, separate or take another structure, is untested.", "definitions": "The barrier for electrons is the second layer's conduction edge less the first's, and that for holes is the first's valence edge less the second's. Of the four methods, the last is the result, and the only one that the check against measurements speaks of. The substrate only sets the lattice in the plane. Strain is positive under tension, against a lattice that in an alloy is interpolated linearly between calculated ones.", "barriers_from_the_first_layer_into_the_second_eV": {"r²SCAN": {"electrons": -0.05, "holes": 0.004}, "HSE06": {"electrons": -0.023, "holes": -0.001}, "dielectric-dependent hybrid": {"electrons": -0.047, "holes": -0.048}, "that hybrid with spin–orbit coupling": {"electrons": -0.047, "holes": -0.048}}, "calculated_alignment": "between straddling and staggered, as one barrier is under 0.1 eV", "layers": [{"material": "β-Al₀.₇₅In₀.₂₅GaO₃", "is_an_ordered_model_of_an_alloy": true, "strains_along_the_cell_vectors_in_the_plane_percent": [0.0, 0.0], "principal_strains_in_the_plane_percent": [0.0, 0.0], "strain_along_the_growth_percent": -0.49, "mean_bonds_A": {"In–O": 2.13, "Al–O": 1.947, "Ga–O in tetrahedra": 1.844}, "electronic_permittivity_r2scan": 3.49, "share_of_exact_exchange": 0.287, "orbitals_of_the_edges_r2scan": {"valence": {"O 2p": 0.982, "Ga 3d": 0.01}, "conduction": {"O 2s": 0.294, "O 2p": 0.073, "In 5s": 0.153, "Al 3s": 0.122, "Ga 4s": 0.344, "Ga 4p": 0.009}}, "gap_eV": {"r²SCAN": 3.335, "HSE06": 4.442, "dielectric-dependent hybrid": 5.547, "that hybrid with spin–orbit coupling": 5.548}, "structure_before_relaxing_A": {"symbols": ["O", "O", "O", "O", "O", "O", "O", "O", "O", "O", "O", "O", "In", "Al", "Al", "Al", "Ga", "Ga", "Ga", "Ga"], "cell": [[5.79, 0.0, 0.0], [-2.845791, 11.933369, 0.0], [0.0, 0.0, 3.037]], "positions": [[0.167344, 1.969006, 0.0], [2.767448, 2.064473, 0.0], [0.076518, 5.918951, 0.0], [2.867691, 6.014418, 0.0], [0.176761, 9.868896, 0.0], [2.776865, 9.964363, 0.0], [4.290587, 0.047733, 1.5185], [1.599656, 3.902212, 1.5185], [4.19976, 3.997679, 1.5185], [-1.255551, 7.93569, 1.5185], [1.344553, 8.031157, 1.5185], [-1.346378, 11.885636, 1.5185], [3.004371, 4.057345, 0.0], [-0.060162, 7.876024, 0.0], [1.362733, 1.909339, 1.5185], [1.581476, 10.02403, 1.5185], [4.346929, 1.074003, 0.0], [-1.40272, 10.859366, 0.0], [0.020176, 4.892681, 1.5185], [2.924033, 7.040688, 1.5185]]}, "structure_after_relaxing_A": {"symbols": ["O", "O", "O", "O", "O", "O", "O", "O", "O", "O", "O", "O", "In", "Al", "Al", "Al", "Ga", "Ga", "Ga", "Ga"], "cell": [[5.79, 0.0, 0.0], [-2.845791, 11.933369, 0.0], [0.0, 0.0, 3.022105]], "positions": [[0.161648, 1.794958, -0.0], [2.673943, 1.900248, -0.0], [0.14448, 6.068286, 0.0], [2.919222, 6.204329, 0.0], [0.187159, 9.857999, -0.0], [2.715973, 9.954465, -0.0], [4.26565, -0.07098, 1.511052], [1.460451, 3.779613, 1.511052], [4.383364, 3.977913, 1.511052], [-1.143533, 7.99454, 1.511052], [1.336253, 8.132094, 1.511052], [-1.394857, 11.852549, 1.511052], [2.978129, 4.076707, 0.0], [0.004261, 7.948561, 0.0], [1.295653, 1.781348, 1.511052], [1.540155, 10.031874, 1.511052], [4.304867, 0.977028, -0.0], [-1.437656, 10.811824, -0.0], [0.067707, 5.015073, 1.511052], [2.979221, 7.245262, 1.511052]]}}, {"material": "β-Al₀.₅Ga₁.₅O₃", "is_an_ordered_model_of_an_alloy": true, "strains_along_the_cell_vectors_in_the_plane_percent": [0.5, 1.04], "principal_strains_in_the_plane_percent": [0.37, 1.37], "strain_along_the_growth_percent": -0.87, "mean_bonds_A": {"Al–O": 1.945, "Ga–O": 1.995, "Ga–O in tetrahedra": 1.847}, "electronic_permittivity_r2scan": 3.57, "share_of_exact_exchange": 0.28, "orbitals_of_the_edges_r2scan": {"valence": {"O 2p": 0.983, "Ga 4p": 0.006, "Ga 3d": 0.006}, "conduction": {"O 2s": 0.304, "O 2p": 0.047, "Al 3s": 0.074, "Ga 4s": 0.559, "Ga 4p": 0.015}}, "gap_eV": {"r²SCAN": 3.289, "HSE06": 4.418, "dielectric-dependent hybrid": 5.452, "that hybrid with spin–orbit coupling": 5.452}, "structure_before_relaxing_A": {"symbols": ["O", "O", "O", "O", "O", "O", "O", "O", "O", "O", "O", "O", "Al", "Al", "Ga", "Ga", "Ga", "Ga", "Ga", "Ga"], "cell": [[5.79, 0.0, 0.0], [-2.845791, 11.933369, 0.0], [0.0, 0.0, 2.991451]], "positions": [[0.167344, 1.969006, 0.0], [2.767448, 2.064473, 0.0], [0.076518, 5.918951, 0.0], [2.867691, 6.014418, 0.0], [0.176761, 9.868896, 0.0], [2.776865, 9.964363, 0.0], [4.290587, 0.047733, 1.495726], [1.599656, 3.902212, 1.495726], [4.19976, 3.997679, 1.495726], [-1.255551, 7.93569, 1.495726], [1.344553, 8.031157, 1.495726], [-1.346378, 11.885636, 1.495726], [3.004371, 4.057345, 0.0], [-0.060162, 7.876024, 0.0], [1.362733, 1.909339, 1.495726], [1.581476, 10.02403, 1.495726], [4.346929, 1.074003, 0.0], [-1.40272, 10.859366, 0.0], [0.020176, 4.892681, 1.495726], [2.924033, 7.040688, 1.495726]]}, "structure_after_relaxing_A": {"symbols": ["O", "O", "O", "O", "O", "O", "O", "O", "O", "O", "O", "O", "Al", "Al", "Ga", "Ga", "Ga", "Ga", "Ga", "Ga"], "cell": [[5.79, 0.0, 0.0], [-2.845791, 11.933369, 0.0], [0.0, 0.0, 2.980975]], "positions": [[0.165676, 1.986559, 0.0], [2.800214, 2.144358, 0.0], [0.069345, 5.972378, 0.0], [2.874864, 5.960991, 0.0], [0.143995, 9.789012, 0.0], [2.778534, 9.94681, 0.0], [4.285371, 0.027465, 1.490487], [1.629047, 3.939089, 1.490487], [4.160224, 4.05515, 1.490487], [-1.216015, 7.878219, 1.490487], [1.315162, 7.994281, 1.490487], [-1.341162, 11.905905, 1.490487], [2.992719, 4.098559, 0.0], [-0.04851, 7.83481, 0.0], [1.394451, 1.929066, 1.490487], [1.549758, 10.004303, 1.490487], [4.350337, 1.095641, 0.0], [-1.406128, 10.837728, 0.0], [0.008548, 4.901348, 1.490487], [2.935661, 7.032021, 1.490487]]}}], "superlattice": {"thicknesses_A": {"β-Al₀.₅Ga₁.₅O₃": 10.4, "β-Al₀.₇₅In₀.₂₅GaO₃": 10.6}, "atoms_held": [2, 5, 9, 12, 16, 19, 22, 25, 29, 32, 36, 39, 44, 47, 50, 53, 58, 61, 64, 67, 71, 74, 78, 81, 85, 88, 93, 96, 100, 103, 107, 110, 113, 116, 121, 124, 127, 130, 135, 138], "structure_before_relaxing_A": {"symbols": ["O", "O", "O", "O", "O", "O", "O", "O", "O", "O", "O", "O", "O", "O", "O", "O", "O", "O", "O", "O", "O", "O", "O", "O", "O", "O", "O", "O", "O", "O", "O", "O", "O", "O", "O", "O", "O", "O", "O", "O", "O", "O", "Al", "Al", "Al", "Al", "Al", "Al", "Al", "Ga", "Ga", "Ga", "Ga", "Ga", "Ga", "Ga", "Ga", "Ga", "Ga", "Ga", "Ga", "Ga", "Ga", "Ga", "Ga", "Ga", "Ga", "Ga", "Ga", "Ga", "O", "O", "O", "O", "O", "O", "O", "O", "O", "O", "O", "O", "O", "O", "O", "O", "O", "O", "O", "O", "O", "O", "O", "O", "O", "O", "O", "O", "O", "O", "O", "O", "O", "O", "O", "O", "O", "O", "O", "O", "O", "O", "In", "In", "In", "Al", "Al", "Al", "Al", "Al", "Al", "Al", "Al", "Al", "Al", "Al", "Ga", "Ga", "Ga", "Ga", "Ga", "Ga", "Ga", "Ga", "Ga", "Ga", "Ga", "Ga", "Ga", "Ga"], "cell": [[5.79, 0.0, 0.0], [-2.845791, 11.933369, 0.0], [0.0, 0.0, 21.01078]], "positions": [[0.165676, 1.986559, 0.0], [0.165676, 1.986559, 2.980975], [0.165676, 1.986559, 5.96195], [0.165676, 1.986559, 8.942925], [2.800214, 2.144358, 2.980975], [2.800214, 2.144358, 5.96195], [2.800214, 2.144358, 8.942925], [0.069345, 5.972378, 0.0], [0.069345, 5.972378, 2.980975], [0.069345, 5.972378, 5.96195], [0.069345, 5.972378, 8.942925], [2.874864, 5.960991, 2.980975], [2.874864, 5.960991, 5.96195], [2.874864, 5.960991, 8.942925], [0.143995, 9.789012, 0.0], [0.143995, 9.789012, 2.980975], [0.143995, 9.789012, 5.96195], [0.143995, 9.789012, 8.942925], [2.778534, 9.94681, 2.980975], [2.778534, 9.94681, 5.96195], [2.778534, 9.94681, 8.942925], [4.285371, 0.027465, 1.490487], [4.285371, 0.027465, 4.471462], [4.285371, 0.027465, 7.452437], [1.629047, 3.939089, 1.490487], [1.629047, 3.939089, 4.471462], [1.629047, 3.939089, 7.452437], [1.629047, 3.939089, 10.433412], [4.160224, 4.05515, 1.490487], [4.160224, 4.05515, 4.471462], [4.160224, 4.05515, 7.452437], [-1.216015, 7.878219, 1.490487], [-1.216015, 7.878219, 4.471462], [-1.216015, 7.878219, 7.452437], [-1.216015, 7.878219, 10.433412], [1.315162, 7.994281, 1.490487], [1.315162, 7.994281, 4.471462], [1.315162, 7.994281, 7.452437], [-1.341162, 11.905905, 1.490487], [-1.341162, 11.905905, 4.471462], [-1.341162, 11.905905, 7.452437], [-1.341162, 11.905905, 10.433412], [2.992719, 4.098559, 0.0], [2.992719, 4.098559, 2.980975], [2.992719, 4.098559, 5.96195], [2.992719, 4.098559, 8.942925], [-0.04851, 7.83481, 2.980975], [-0.04851, 7.83481, 5.96195], [-0.04851, 7.83481, 8.942925], [1.394451, 1.929066, 1.490487], [1.394451, 1.929066, 4.471462], [1.394451, 1.929066, 7.452437], [1.549758, 10.004303, 1.490487], [1.549758, 10.004303, 4.471462], [1.549758, 10.004303, 7.452437], [1.549758, 10.004303, 10.433412], [4.350337, 1.095641, 0.0], [4.350337, 1.095641, 2.980975], [4.350337, 1.095641, 5.96195], [4.350337, 1.095641, 8.942925], [-1.406128, 10.837728, 2.980975], [-1.406128, 10.837728, 5.96195], [-1.406128, 10.837728, 8.942925], [0.008548, 4.901348, 1.490487], [0.008548, 4.901348, 4.471462], [0.008548, 4.901348, 7.452437], [2.935661, 7.032021, 1.490487], [2.935661, 7.032021, 4.471462], [2.935661, 7.032021, 7.452437], [2.935661, 7.032021, 10.433412], [0.161648, 1.794958, 11.944465], [0.161648, 1.794958, 14.96657], [0.161648, 1.794958, 17.988675], [2.673943, 1.900248, 11.944465], [2.673943, 1.900248, 14.96657], [2.673943, 1.900248, 17.988675], [2.673943, 1.900248, 0.0], [0.14448, 6.068286, 11.944465], [0.14448, 6.068286, 14.96657], [0.14448, 6.068286, 17.988675], [2.919222, 6.204329, 11.944465], [2.919222, 6.204329, 14.96657], [2.919222, 6.204329, 17.988675], [2.919222, 6.204329, 0.0], [0.187159, 9.857999, 11.944465], [0.187159, 9.857999, 14.96657], [0.187159, 9.857999, 17.988675], [2.715973, 9.954465, 11.944465], [2.715973, 9.954465, 14.96657], [2.715973, 9.954465, 17.988675], [2.715973, 9.954465, 0.0], [1.419859, 11.862389, 10.433412], [1.419859, 11.862389, 13.455517], [1.419859, 11.862389, 16.477622], [1.419859, 11.862389, 19.499727], [1.460451, 3.779613, 13.455517], [1.460451, 3.779613, 16.477622], [1.460451, 3.779613, 19.499727], [4.383364, 3.977913, 10.433412], [4.383364, 3.977913, 13.455517], [4.383364, 3.977913, 16.477622], [4.383364, 3.977913, 19.499727], [-1.143533, 7.99454, 13.455517], [-1.143533, 7.99454, 16.477622], [-1.143533, 7.99454, 19.499727], [1.336253, 8.132094, 10.433412], [1.336253, 8.132094, 13.455517], [1.336253, 8.132094, 16.477622], [1.336253, 8.132094, 19.499727], [-1.394857, 11.852549, 13.455517], [-1.394857, 11.852549, 16.477622], [-1.394857, 11.852549, 19.499727], [2.978129, 4.076707, 11.944465], [2.978129, 4.076707, 14.96657], [2.978129, 4.076707, 17.988675], [0.004261, 7.948561, 11.944465], [0.004261, 7.948561, 14.96657], [0.004261, 7.948561, 17.988675], [0.004261, 7.948561, 0.0], [1.295653, 1.781348, 10.433412], [1.295653, 1.781348, 13.455517], [1.295653, 1.781348, 16.477622], [1.295653, 1.781348, 19.499727], [1.540155, 10.031874, 13.455517], [1.540155, 10.031874, 16.477622], [1.540155, 10.031874, 19.499727], [4.304867, 0.977028, 11.944465], [4.304867, 0.977028, 14.96657], [4.304867, 0.977028, 17.988675], [-1.437656, 10.811824, 11.944465], [-1.437656, 10.811824, 14.96657], [-1.437656, 10.811824, 17.988675], [-1.437656, 10.811824, 0.0], [0.067707, 5.015073, 10.433412], [0.067707, 5.015073, 13.455517], [0.067707, 5.015073, 16.477622], [0.067707, 5.015073, 19.499727], [2.979221, 7.245262, 13.455517], [2.979221, 7.245262, 16.477622], [2.979221, 7.245262, 19.499727]]}, "structure_after_relaxing_A": {"symbols": ["O", "O", "O", "O", "O", "O", "O", "O", "O", "O", "O", "O", "O", "O", "O", "O", "O", "O", "O", "O", "O", "O", "O", "O", "O", "O", "O", "O", "O", "O", "O", "O", "O", "O", "O", "O", "O", "O", "O", "O", "O", "O", "Al", "Al", "Al", "Al", "Al", "Al", "Al", "Ga", "Ga", "Ga", "Ga", "Ga", "Ga", "Ga", "Ga", "Ga", "Ga", "Ga", "Ga", "Ga", "Ga", "Ga", "Ga", "Ga", "Ga", "Ga", "Ga", "Ga", "O", "O", "O", "O", "O", "O", "O", "O", "O", "O", "O", "O", "O", "O", "O", "O", "O", "O", "O", "O", "O", "O", "O", "O", "O", "O", "O", "O", "O", "O", "O", "O", "O", "O", "O", "O", "O", "O", "O", "O", "O", "O", "In", "In", "In", "Al", "Al", "Al", "Al", "Al", "Al", "Al", "Al", "Al", "Al", "Al", "Ga", "Ga", "Ga", "Ga", "Ga", "Ga", "Ga", "Ga", "Ga", "Ga", "Ga", "Ga", "Ga", "Ga"], "cell": [[5.79, 0.0, 0.0], [-2.845791, 11.933369, 0.0], [0.0, 0.0, 21.01078]], "positions": [[0.183879, 1.880174, -0.079928], [0.169368, 1.971642, 2.961253], [0.165676, 1.986559, 5.96195], [0.199348, 1.895203, 9.003686], [2.794841, 2.138521, 2.968364], [2.800214, 2.144358, 5.96195], [2.774255, 2.102609, 8.981851], [0.093115, 6.02509, 0.010392], [0.06779, 5.979326, 2.978752], [0.069345, 5.972378, 5.96195], [0.092317, 6.020781, 8.920852], [2.86731, 5.963593, 2.972703], [2.874864, 5.960991, 5.96195], [2.871576, 5.972367, 8.96638], [0.160702, 9.815314, -0.057335], [0.145464, 9.788554, 2.974282], [0.143995, 9.789012, 5.96195], [0.149774, 9.806741, 8.938126], [2.773721, 9.95145, 2.965995], [2.778534, 9.94681, 5.96195], [2.784462, 9.93846, 8.963188], [4.281755, 0.025032, 1.474564], [4.285371, 0.027465, 4.471462], [4.292901, 0.033077, 7.456963], [1.615377, 3.926761, 1.481095], [1.629047, 3.939089, 4.471462], [1.623628, 3.932339, 7.447441], [1.545352, 3.837094, 10.308397], [4.153559, 4.060274, 1.516661], [4.160224, 4.05515, 4.471462], [4.161462, 4.052537, 7.42152], [-1.221747, 7.898146, 1.478693], [-1.216015, 7.878219, 4.471462], [-1.220633, 7.885604, 7.449664], [-1.186619, 7.934048, 10.435934], [1.320626, 8.015228, 1.473358], [1.315162, 7.994281, 4.471462], [1.319254, 8.00562, 7.451026], [-1.346985, 11.875615, 1.469792], [-1.341162, 11.905905, 4.471462], [-1.337886, 11.894786, 7.454057], [-1.363112, 11.900702, 10.453714], [2.97361, 4.072872, 0.056186], [2.98716, 4.090451, 2.994165], [2.992719, 4.098559, 5.96195], [2.976422, 4.073182, 8.875905], [-0.050297, 7.848228, 2.977241], [-0.04851, 7.83481, 5.96195], [-0.038865, 7.877445, 8.931073], [1.375446, 1.893022, 1.448662], [1.394451, 1.929066, 4.471462], [1.382602, 1.903236, 7.474805], [1.563226, 10.016448, 1.454211], [1.549758, 10.004303, 4.471462], [1.555492, 10.016756, 7.460661], [1.564379, 10.021282, 10.471481], [4.332841, 1.057801, -0.046749], [4.34604, 1.088529, 2.969945], [4.350337, 1.095641, 5.96195], [4.344749, 1.089064, 8.962386], [-1.404811, 10.834478, 2.976835], [-1.406128, 10.837728, 5.96195], [-1.405762, 10.843345, 8.957728], [0.000724, 4.916944, 1.482681], [0.008548, 4.901348, 4.471462], [0.004491, 4.912109, 7.455124], [2.934372, 7.031373, 1.476756], [2.935661, 7.032021, 4.471462], [2.93312, 7.033269, 7.45586], [2.955714, 7.123144, 10.413475], [0.181294, 1.860382, 11.950785], [0.161648, 1.794958, 14.96657], [0.164312, 1.841197, 17.989962], [2.692061, 1.927404, 11.950085], [2.673943, 1.900248, 14.96657], [2.686014, 1.91769, 17.983035], [2.770709, 2.094433, -0.058021], [0.101353, 6.003648, 11.919428], [0.14448, 6.068286, 14.96657], [0.104861, 6.014496, 18.021335], [2.896625, 6.180987, 11.976939], [2.919222, 6.204329, 14.96657], [2.89634, 6.180665, 17.961389], [2.866311, 5.977888, -0.039195], [0.167544, 9.83247, 11.983308], [0.187159, 9.857999, 14.96657], [0.178332, 9.842042, 18.003022], [2.754232, 9.953869, 12.02065], [2.715973, 9.954465, 14.96657], [2.713276, 9.972989, 17.97689], [2.745809, 9.957218, -0.093647], [1.430874, 11.933999, 10.440381], [1.422453, 11.868695, 13.451989], [1.419859, 11.862389, 16.477622], [1.418823, 11.874184, 19.498373], [1.479801, 3.784441, 13.438761], [1.460451, 3.779613, 16.477622], [1.538152, 3.832497, 19.622053], [4.262701, 4.020145, 10.218939], [4.378696, 3.961825, 13.431878], [4.383364, 3.977913, 16.477622], [4.253412, 4.027174, 19.712751], [-1.141104, 7.97064, 13.458104], [-1.143533, 7.99454, 16.477622], [-1.183555, 7.92964, 19.502407], [1.31791, 8.039578, 10.441063], [1.329402, 8.119863, 13.460222], [1.336253, 8.132094, 16.477622], [1.332548, 8.085378, 19.492952], [-1.386817, 11.878631, 13.467778], [-1.394857, 11.852549, 16.477622], [-1.364386, 11.903502, 19.486285], [3.006122, 4.088685, 11.882009], [2.978129, 4.076707, 14.96657], [3.002394, 4.080107, 18.040758], [-0.019012, 7.898808, 11.937121], [0.004261, 7.948561, 14.96657], [-0.012437, 7.910463, 18.006348], [-0.035436, 7.884206, -0.005225], [1.360845, 1.852042, 10.466448], [1.310998, 1.810861, 13.470814], [1.295653, 1.781348, 16.477622], [1.350167, 1.847299, 19.474375], [1.534334, 10.024438, 13.473507], [1.540155, 10.031874, 16.477622], [1.532505, 10.011989, 19.469786], [4.334655, 1.015032, 11.966085], [4.304867, 0.977028, 14.96657], [4.320788, 0.980458, 17.985471], [-1.417514, 10.839892, 11.960979], [-1.437656, 10.811824, 14.96657], [-1.434899, 10.820295, 17.995382], [-1.421963, 10.827674, -0.039528], [0.040979, 4.943518, 10.396665], [0.070438, 4.998604, 13.459744], [0.067707, 5.015073, 16.477622], [0.036373, 4.946538, 19.544131], [2.974292, 7.245285, 13.461161], [2.979221, 7.245262, 16.477622], [2.950316, 7.132147, 19.524183]]}}, "run_times": ["r²SCAN relaxation of a strained layer in the DFT code, 2 runs (20 atoms): 53 to 55 s each on 16 vCPUs (AMD EPYC, Intel Xeon).", "r²SCAN bands and permittivity of a strained layer in the DFT code, 2 runs (20 atoms): 80 to 137 s each on 16 vCPUs (AMD EPYC, Intel Xeon).", "r²SCAN, HSE06, dielectric-dependent hybrid and spin–orbit levels of a strained layer in the DFT code, 2 runs (20 atoms): 73 to 141 s each on 16 vCPUs (AMD EPYC).", "r²SCAN relaxation of the superlattice (140 atoms): 127 s on 16 vCPUs (AMD EPYC)."]}